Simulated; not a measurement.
{"formula": "Tl2PuO2F4", "space_group": "C2/m", "property": "refractive index and optical absorption", "method": {"name": "r²SCAN by independent particles, moved to HSE06's gap, without excitons, local fields, phonons or spin–orbit coupling", "program": "dft", "known_error": "We have no test on magnets, and in our tests on 54 other crystals with direct gaps over 1.2 eV, it missed the refractive index measured below the gap by 3% on average."}, "notes": ["In a magnet one shift for all transitions is crude, and those within an ion's own shell, which colour many such crystals, are missing. With Tl and Pu, spin–orbit coupling could lower the edge by anything from almost nothing to about 1.2 eV, and no value from this spectrum is corrected for that. If p, d or f levels of Tl and Pu form a band edge, spin–orbit coupling mixes them, which can brighten a weak or forbidden transition, though not one that parity forbids, and can shrink the spread between polarisations. r²SCAN misplaces the f levels of Pu, so the transitions from or to them are unreliable.", "Spin–orbit coupling, which is left out, splits a partly filled f shell, and may change the gap and this spectrum markedly.", "The onsets share the error of HSE06's gap. We have no test on such magnets, and in our tests on four magnetic dioxides of actinides HSE06 missed the measured gap by 0.3 eV on average.", "Coordinates of k are in the reciprocal axes of the conventional cell.", "The remaining notes are on the crystal's structure and ground state.", "A partly filled 5f shell has several states in r²SCAN, and a calculation can end in one that is up to 0.1 eV per atom above the lowest, with another gap and another ranking of the magnetic orders.", "r²SCAN puts the filled 5f levels of plutonium too high and the empty ones too low, so the real gap may be much wider than r²SCAN's, as it was by 1.5 to 2 eV in our tests of three dioxides.", "r²SCAN can choose the wrong magnetic order, or give one to a crystal that really has none."], "caution": "Some of these results are doubtful; see the notes after them.", "structure": {"cell": {"a": 10.521, "b": 6.439, "c": 4.694, "beta": 90.36}, "sites": [["Tl", "4i", 0.3405, 0, 0.6808], ["Pu", "2a", 0, 0, 0], ["O", "4i", 0.1305, 0, 0.2387], ["F", "8j", 0.0975, 0.2536, 0.7719]], "relaxed_in": "r²SCAN", "starting_structure": "a calculated one from the Alexandria database"}, "values": {"refractive_index_at_long_wavelengths": 1.86, "electronic_permittivity": 3.47, "refractive_index_at_589_nm": 1.9, "refractive_index_at_589_nm_by_polarisation": {"at 36° from c": 1.83, "along b": 1.84, "at 36° from a": 2.03}, "birefringence_at_long_wavelengths": 0.194, "birefringence_at_589_nm": 0.198, "abbe_number": 30, "onset_of_direct_absorption_at_1_per_μm_eV": 3.84, "onset_above_band_gap_eV": 0.69, "onset_of_direct_absorption_at_10_per_μm_eV": 5.07, "direct_absorption_at_589_nm_per_μm": 0, "efficiency_of_an_ideal_solar_cell_0.5_μm_thick_by_direct_absorption_percent": 0.5}, "ground_state": {"method": "r²SCAN", "program": "dft", "energy_above_hull_meV_per_atom": 29, "magnetic_order": "ferromagnetic", "kind_of_order_is_decided_in_this_method": false}, "notes_on_the_results": {"notes": ["Every transition is moved up by 1.58 eV, which makes the least direct gap 3.27 eV, as in HSE06. The band gap in HSE06 is 3.15 eV, and without a phonon or the flip of a spin nothing is absorbed between the two.", "The transition across r²SCAN's least direct gap, at the zone-boundary point k = (1, 0, −0.5), is forbidden or nearly so: its Kane energy 2|p|²/m is under 0.01 eV. No transition at that point up to 3.0 eV higher has a mean Kane energy of 1 eV.", "Direct absorption that is under 1 per μm, but can still matter in a thick piece, begins at the least direct gap of 3.27 eV.", "Some polarisation reaches 1 per μm at 3.27 eV, but from 3.32 to 3.57 eV none does, and only at 4.21 eV do they all. The first polarisation lies along b and the last at 23° from a, 90° apart. In between, the strongest absorption falls back to 0.00 per μm, at 3.41 eV.", "Up to 10 eV, the mean ε₂, smoothed by 0.1 eV, has peaks of 0.62 at 4.5 eV, 2.2 at 6.2 eV, 4.9 at 8.0 eV and 4.4 at 9.3 eV.", "Sunlight (AM1.5G) offers 1.2 mA/cm² above the band gap of 3.15 eV, of which a film 500 nm thick on a mirror, with no reflection at its front, absorbs 0.2 by direct transitions. With only the radiative loss of a perfect absorber with that gap, a film's efficiency would be 0.5%.", "A weaker band lies below the main absorption, and the onset at 1 per μm may be either's.", "The remaining notes are on the crystal's structure and ground state.", "The ground state's moments on plutonium are the spins alone, without the orbital moments that spin–orbit coupling brings. The real moments on plutonium, and their order, may be quite different, or they may vanish.", "The magnetic order is undecided, since the lowest states are too close to rank with confidence."]}, "run_times": {"this_property": ["HSE06 single point with band energies, 2 runs (9 atoms, 50 k-points, bands at 6 k-points, spin-polarised): 95 s to 2.9 min each on 16 vCPUs.", "PBEsol+U single point, 3 runs (9 atoms, 18 k-points, spin-polarised): 7 to 22 s each on 4 vCPUs (Intel Xeon), summing to 36 s.", "PBEsol+U search for the lowest filling of the orbitals (9 atoms, 18 k-points, spin-polarised, light settings): 46 s on 4 vCPUs (Intel Xeon).", "r²SCAN single point with independent-particle optics, 2 runs (9 atoms, 256 k-points, spin-polarised): 51 s (1 k-point for the optics, 27 empty bands) and 2.4 min (45 empty bands, k·p interpolation between the k-points) on 16 vCPUs (Intel Xeon).", "Together these used 2.2 vCPU-hours."]}}